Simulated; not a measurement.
{"material": "amorphous In₅₉Ga₂₂Al₁₉ oxide", "family": "amorphous oxide semiconductors", "design": {"base": "In", "second": "Ga", "second_percent": 22, "third": "Al", "third_percent": 19, "fourth": null, "fourth_percent": 0}, "nominal_atomic_percent": {"Al": 7.6, "Ga": 8.8, "In": 23.6, "O": 60.0}, "method": "One cell of this glass, which learned potentials quenched from the melt and DFT then relaxed. One cell's values scatter about the glass's. Springs kept the hot anions from pairing. So fast a quench leaves more disorder than a real glass has, and the composition may really crystallise or unmix. VASP then calculated the cells in r²SCAN+rVV10 at one k-point, without spin. A cell counts as relaxed if no force is over 0.15 eV/Å. A learned potential proposes how the ions follow a strain or a field, and directions in which it slides are pinned. That can leave one cell's modulus a fifth too high. The moduli are Voigt's averages, an upper bound. Neighbours are counted within 1.32 times the cation's usual distance to its three nearest anions, and their means are over the cations. The mean bond length averages each kind of bond's median. The formation energy is from the elements' crystals and molecules, whose runs had their own cutoff and k-meshes, with no correction. The electrons' responses are plain r²SCAN's. The spectrum is of independent electrons on a finer mesh, with the empty bands raised by HSE06's shift. Tauc's line is fitted where α is 30,000 to 200,000 per cm, and no gap is given where it ends well below the cells' lowest transitions. The index is at 633 nm, from ε∞ in a finite field, with that spectrum's dispersion.", "check_against_measurements": {"summary": "Against measurements on dense films and bulk glasses of oxides and oxynitrides, this method's mean error, and its root-mean-square error in a change, were: density 1% low and 5% (45 cases); Young's modulus 18% low and 21% (29 cases); index 1% high and 3% (34 cases); dielectric constant κ 3% low and 37% (76 cases); Tauc gap 13% low and 23% (31 cases, and 1 with no value). Over amorphous materials of all sorts, they were 1% high and 2% for 50 bond lengths, and 1% high and 13% for 53 coordination numbers. No formation energy or thermal conductivity was compared.", "properties": {"density": {"bar": "met", "least_change_taken_as_resolved": "12%"}, "Young's modulus": {"bar": "missed, with an error in a change of 21% (23% among films), against a bar of 11% and 64% for predicting no change", "least_change_taken_as_resolved": "26%"}, "refractive index": {"bar": "missed, with an error in a change of 4.1% among films, against a bar of 3.5% and 19% for predicting no change", "least_change_taken_as_resolved": "7%"}, "dielectric constant κ": {"bar": "missed, with an error in a change of 37% (45% among films), against a bar of 15% and 90% for predicting no change", "least_change_taken_as_resolved": "57%"}, "mean bond length": {"bar": "missed, with an error in a change of 2.7% among films, against a bar of 2% and 22% for predicting no change", "least_change_taken_as_resolved": "4%"}, "mean coordination number": {"bar": "missed, with an error in a change of 13% (15% among films), against a bar of 10% and 69% for predicting no change", "least_change_taken_as_resolved": "17%"}}}, "atoms_in_the_cell": {"Al": 7, "Ga": 9, "In": 24, "O": 60}, "density_g_per_cm3": 6.035, "youngs_modulus_gpa": 114.801, "mean_coordination": 5.1, "mean_bond_length_angstrom": 2.047, "formation_energy_ev_per_atom": -2.084, "bulk_modulus_gpa": 107.0, "shear_modulus_gpa": 43.446, "failures": [], "structure_from_the_learned_potential": {"cubic_cell_side_angstrom": 10.805, "positions_angstrom": {"Al": [[6.856, 10.111, 4.58], [0.093, 10.252, 10.114], [4.598, 8.977, 6.003], [8.394, 8.331, 9.5], [3.882, 0.529, 4.412], [6.758, 5.335, 9.397], [2.441, 8.346, 0.208]], "Ga": [[0.912, 1.056, 4.749], [1.377, 4.421, 4.726], [10.463, 3.291, 2.262], [8.231, 10.202, 0.964], [8.808, 1.051, 3.206], [1.549, 8.843, 5.378], [5.181, 9.42, 1.846], [0.302, 8.014, 8.081], [3.225, 2.454, 6.48]], "In": [[9.803, 3.038, 6.362], [9.128, 10.353, 6.906], [5.819, 1.583, 1.375], [4.474, 2.755, 9.467], [1.481, 5.522, 1.221], [10.039, 6.699, 4.823], [1.034, 2.647, 9.566], [2.692, 0.52, 1.472], [7.731, 7.357, 6.755], [6.276, 0.079, 9.039], [9.935, 5.235, 9.25], [8.568, 2.37, 10.521], [3.041, 7.01, 3.5], [4.214, 3.85, 3.434], [7.449, 4.318, 3.7], [0.104, 9.077, 2.516], [2.586, 5.465, 8.851], [5.065, 6.002, 0.89], [8.803, 6.409, 1.41], [6.411, 1.988, 6.046], [5.002, 5.295, 6.341], [5.037, 7.58, 8.808], [6.407, 7.184, 3.776], [2.703, 10.528, 8.088]], "O": [[3.32, 8.885, 4.765], [7.96, 1.567, 1.643], [3.484, 5.303, 2.073], [1.576, 2.772, 5.529], [10.532, 2.77, 0.494], [10.146, 3.289, 8.441], [0.721, 6.226, 8.3], [6.968, 8.938, 8.634], [4.374, 0.841, 8.673], [7.889, 3.396, 5.581], [8.104, 4.412, 10.037], [9.921, 7.928, 6.53], [1.176, 0.62, 9.267], [8.704, 8.433, 0.403], [9.796, 9.327, 8.738], [6.497, 1.923, 10.109], [10.38, 1.035, 6.185], [6.376, 10.256, 0.573], [9.111, 10.173, 2.58], [10.574, 4.788, 5.49], [6.482, 5.871, 7.724], [7.996, 6.308, 4.904], [1.126, 4.246, 2.862], [1.275, 7.187, 4.606], [2.649, 3.178, 8.191], [7.464, 0.931, 4.425], [0.844, 10.353, 1.022], [3.815, 2.034, 0.618], [3.081, 5.109, 4.813], [4.707, 7.649, 2.375], [1.217, 8.768, 9.793], [0.529, 9.985, 4.389], [6.372, 6.873, 10.276], [10.346, 1.964, 3.582], [5.631, 7.595, 5.74], [3.765, 6.393, 7.535], [9.246, 0.286, 10.425], [10.465, 5.929, 0.316], [1.772, 7.623, 1.73], [4.44, 2.23, 4.802], [1.972, 4.325, 10.422], [2.347, 0.948, 3.504], [1.468, 9.114, 7.15], [4.661, 0.229, 2.718], [3.622, 9.584, 0.652], [5.63, 5.161, 4.4], [7.514, 0.884, 7.49], [3.446, 7.028, 10.299], [6.905, 6.004, 2.1], [7.818, 9.265, 5.753], [5.174, 4.632, 9.947], [4.301, 9.16, 7.718], [8.67, 6.804, 8.712], [6.624, 9.161, 3.146], [9.838, 7.386, 2.9], [2.842, 0.607, 6.11], [5.288, 10.505, 5.357], [5.943, 3.322, 2.472], [4.966, 3.227, 7.078], [9.086, 4.451, 2.491]]}}, "structure_relaxed_by_dft": {"cubic_cell_side_angstrom": 10.763, "positions_angstrom": {"Al": [[6.818, 10.084, 4.529], [0.081, 10.198, 10.075], [4.553, 8.928, 5.966], [8.358, 8.291, 9.468], [3.87, 0.547, 4.362], [6.739, 5.328, 9.372], [2.431, 8.304, 0.213]], "Ga": [[0.953, 1.04, 4.771], [1.363, 4.484, 4.795], [10.452, 3.279, 2.307], [8.199, 10.188, 0.966], [8.774, 1.076, 3.203], [1.486, 8.738, 5.383], [5.155, 9.392, 1.799], [0.297, 7.961, 8.084], [3.216, 2.456, 6.454]], "In": [[9.75, 2.99, 6.367], [9.133, 10.259, 6.844], [5.792, 1.596, 1.323], [4.492, 2.753, 9.379], [1.462, 5.519, 1.243], [9.96, 6.645, 4.796], [1.059, 2.616, 9.58], [2.655, 0.534, 1.431], [7.686, 7.348, 6.733], [6.284, 0.079, 8.979], [9.916, 5.195, 9.206], [8.574, 2.378, 10.453], [3.041, 6.978, 3.505], [4.155, 3.817, 3.421], [7.392, 4.275, 3.661], [0.092, 9.036, 2.5], [2.597, 5.426, 8.829], [5.048, 5.969, 0.898], [8.762, 6.367, 1.38], [6.388, 1.984, 6.039], [4.988, 5.296, 6.298], [5.015, 7.556, 8.784], [6.393, 7.169, 3.741], [2.704, 10.497, 8.044]], "O": [[3.268, 8.798, 4.749], [7.929, 1.58, 1.623], [3.457, 5.288, 2.08], [1.577, 2.79, 5.521], [10.528, 2.738, 0.544], [10.066, 3.204, 8.479], [0.737, 6.168, 8.248], [6.947, 8.884, 8.564], [4.393, 0.848, 8.558], [7.858, 3.386, 5.563], [8.083, 4.433, 10.054], [9.907, 7.946, 6.478], [1.196, 0.596, 9.248], [8.688, 8.413, 0.406], [9.752, 9.292, 8.716], [6.497, 1.944, 10.025], [10.376, 1.011, 6.202], [6.346, 10.227, 0.515], [9.079, 10.15, 2.589], [10.503, 4.777, 5.579], [6.469, 5.848, 7.697], [7.934, 6.269, 4.901], [1.125, 4.282, 2.919], [1.255, 7.06, 4.613], [2.627, 3.161, 8.171], [7.398, 0.952, 4.395], [0.819, 10.323, 1.017], [3.786, 2.02, 0.542], [3.102, 5.092, 4.858], [4.687, 7.628, 2.354], [1.179, 8.691, 9.786], [0.54, 9.93, 4.369], [6.37, 6.871, 10.246], [10.31, 1.973, 3.638], [5.595, 7.556, 5.704], [3.755, 6.38, 7.516], [9.211, 0.3, 10.37], [10.437, 5.929, 0.3], [1.773, 7.619, 1.753], [4.445, 2.222, 4.793], [1.95, 4.321, 10.407], [2.343, 0.994, 3.457], [1.477, 9.062, 7.153], [4.635, 0.244, 2.676], [3.602, 9.563, 0.607], [5.594, 5.138, 4.351], [7.521, 0.865, 7.434], [3.439, 6.987, 10.281], [6.876, 5.969, 2.08], [7.774, 9.226, 5.692], [5.147, 4.638, 9.905], [4.289, 9.128, 7.682], [8.677, 6.78, 8.659], [6.611, 9.144, 3.085], [9.78, 7.348, 2.883], [2.799, 0.598, 6.04], [5.24, 10.44, 5.297], [5.877, 3.323, 2.417], [4.958, 3.235, 7.073], [9.065, 4.44, 2.512]]}}, "run_times": ["melt and quench on the learned potential PET-MAD-S 1.6 (with VASP's single points, to correct its pressure), 6 runs (100 atoms): 3,102 to 4,606 s each on 16 vCPUs (AMD EPYC).", "r²SCAN+rVV10 relaxation in VASP, 6 runs (100 atoms): 777 to 4,265 s each on 16 vCPUs (AMD EPYC, Intel Xeon).", "r²SCAN response to a field in VASP, 4 runs (100 atoms): 1,241 to 2,510 s each on 16 vCPUs (AMD EPYC, Intel Xeon).", "r²SCAN+rVV10 force constants in VASP, 4 runs (100 atoms): 1,228 to 1,879 s each on 16 vCPUs (AMD EPYC, Intel Xeon).", "r²SCAN+rVV10 elastic constants in VASP, 6 runs (100 atoms): 2,262 to 3,238 s each on 16 vCPUs (AMD EPYC, Intel Xeon).", "HSE06 levels in VASP, 4 runs (100 atoms): 167 to 447 s each on 16 vCPUs (AMD EPYC, Intel Xeon).", "r²SCAN optical spectrum in VASP, 4 runs (100 atoms): 1,915 to 2,677 s each on 16 vCPUs (AMD EPYC, Intel Xeon)."]}